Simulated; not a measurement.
{"formula": "ZnSnP2", "space_group": "I-42d", "property": "thermal expansion", "method": {"name": "the quasi-harmonic approximation to first order (Grüneisen's relation), by finite displacements in r²SCAN", "program": "The DFT code for the forces and stresses, with our own scripts for the phonons and their sums", "known_error": "In our test of r²SCAN on 31 insulators without moments, mostly simple and all bonded in three dimensions, the mean coefficient near 300 K was typically 9% from the measured one, and nine in ten were within 20%, while the seven whose axes were compared, all uniaxial, were typically 1 × 10⁻⁶/K off along an axis and 4 at worst, which a crystal that expands more may exceed."}, "notes": ["The phonons are frozen waves at 3 special wavevectors, in supercells of up to 32 atoms, with the crystal pulled and pushed by up to 0.8%.", "The modes and the stiffness are kept as at 0 K, so above 300 K a real crystal's coefficient usually rises further than these do.", "The full quasi-harmonic approximation, which lets the crystal soften as it swells and here, as a simplification, takes each frequency as a straight line in the strain, tends to overshoot in insulators.", "The listed modes are at the volume of 0 K, and their Grüneisen parameters are for pressure from all sides. A single mode's is less sure than a group's, above all at a low frequency.", "Left out are defects, melting and other changes of phase, and any anharmonicity beyond the modes' shift with strain.", "A mean coefficient is over the directions, and at one temperature unless a range is named. The bulk moduli are Reuss's bound. Those at 0 and 300 K are the static lattice's at those temperatures' volumes, so they have only the softening that comes from swelling. The modes are grouped by frequency, and their Grüneisen parameters are weighted by heat capacity. Those, the thermal pressures and any compliances are at the volume of 0 K with zero-point motion, and the mean coefficient is the thermal pressure over three times the modulus there.", "Wavevectors q are in the reciprocal axes of the conventional cell.", "The values leave out spin–orbit coupling.", "The remaining notes are on the crystal's structure and ground state.", "The gap in r²SCAN is typically 20 to 30% too narrow, by our tests."], "values": {"mean_linear_expansion_at_300_K_1e-6_per_K": 6.2, "expansion_by_axis_at_300_K_1e-6_per_K": {"a": 6.1, "b": 6.1, "c": 6.4}, "thermal_pressure_by_axis_at_300_K_MPa_per_K": {"a": 1.3, "b": 1.3, "c": 1.4}, "compliances_at_0_K_per_TPa": {"S11 + S12": 8.81, "S13": -4.13, "S33": 12.7}, "mean_linear_expansion_by_temperature_1e-6_per_K": {"100 K": 2.1, "200 K": 5.1, "300 K": 6.2, "400 K": 6.7, "500 K": 6.9, "700 K": 7.1, "1000 K": 7.2, "1300 K": 7.3}, "mean_linear_expansion_from_300_to_1000_K_1e-6_per_K": 7.0, "fully_quasi_harmonic_expansion_at_300_K_1e-6_per_K": 6.4, "mean_gruneisen_parameter_at_300_K": 0.82, "mean_frequency_by_half_of_the_modes_cm-1": {"lower": 112, "upper": 326}, "gruneisen_parameter_by_half_of_the_modes": {"lower": 0.3, "upper": 1.4}, "part_of_mean_expansion_by_half_of_the_modes_1e-6_per_K": {"lower": 1.5, "upper": 4.8}, "thermal_pressure_at_300_K_MPa_per_K": 1.3, "zero_point_swelling_percent_of_volume": 0.46, "volume_at_300_K_Å3_per_atom": 22.77, "density_at_300_K_g_per_cm3": 4.49, "static_bulk_modulus_GPa": 74, "bulk_modulus_at_0_K_GPa": 72, "bulk_modulus_at_300_K_GPa": 71, "heat_capacity_at_constant_pressure_at_300_K_J_per_K_mol_atoms": 22.5, "specific_heat_at_300_K_J_per_g_K": 0.365, "calculated_wavevectors": [{"at": "q = (0, 0, 1/2)", "percent_of_zone": 25.0, "modes_as_cm-1_and_gruneisen_parameter": [[47, 0.3], [47, 0.3], [72, 1.2], [84, -0.7], [84, -0.7], [97, 0.0], [98, -0.1], [102, -0.1], [102, -0.1], [183, 1.19], [186, 1.32], [186, 1.32], [307, 1.44], [307, 1.73], [307, 1.73], [309, 1.38], [322, 1.39], [322, 1.39], [332, 1.24], [332, 1.24], [338, 1.2], [339, 1.39], [347, 1.29], [354, 1.08]]}, {"at": "q = (1/2, 0, 0)", "percent_of_zone": 50.0, "modes_as_cm-1_and_gruneisen_parameter": [[72, -0.3], [73, -0.1], [78, -0.3], [81, -0.2], [102, 0.2], [107, 0.5], [107, 0.3], [119, 0.2], [135, 1.2], [157, 1.3], [160, 1.3], [175, 1.4], [297, 1.53], [308, 1.71], [310, 1.58], [312, 1.46], [313, 1.56], [316, 1.28], [326, 1.18], [329, 1.34], [347, 1.1], [351, 1.27], [352, 1.23], [354, 1.28]]}, {"at": "q = (1/2, 1/2, 1/2)", "percent_of_zone": 25.0, "modes_as_cm-1_and_gruneisen_parameter": [[72, -0.6], [72, -0.6], [72, -0.6], [72, -0.6], [88, 0.0], [88, 0.0], [91, 0.1], [91, 0.1], [169, 1.1], [169, 1.1], [175, 1.27], [175, 1.27], [305, 1.64], [305, 1.64], [305, 1.6], [305, 1.6], [326, 1.28], [326, 1.28], [327, 1.24], [327, 1.24], [342, 1.35], [342, 1.35], [348, 1.22], [348, 1.22]]}]}, "measured": ["Measured: bulk modulus 69.4 GPa (chalcopyrite, 298 K).", "Measured: density 4.527 g/cm³ (chalcopyrite, X-ray).", "Measured: density 4.53 g/cm³ (chalcopyrite, from lattice constants)."], "structure": {"cell": {"a": 5.65, "c": 11.325}, "sites": [["Zn", "4a", 0, 0, 0], ["Sn", "4b", 0, 0, 0.5], ["P", "8d", 0.2283, 0.25, 0.125]], "relaxed_in": "r²SCAN", "starting_structure": "a calculated one from the Materials Project"}, "ground_state": {"method": "r²SCAN", "program": "dft", "energy_above_hull_meV_per_atom": 0, "magnetic_order": "none"}, "notes_on_the_results": {"notes": ["As a check, a set that samples the zone more coarsely (2 special wavevectors, in supercells of up to 16 atoms) gives a mean coefficient of 6.0 × 10⁻⁶/K and a mean Grüneisen parameter of 0.80. Along an axis the two sets' coefficients differ by up to 0.4 × 10⁻⁶/K. Both sets were chosen by the learned potentials PET-OMAD and PET-MAD, which give 5.4 and 6.2 × 10⁻⁶/K for the mean coefficient, on structures that the potentials relaxed and DFT didn't.", "In the coarser set of wavevectors, the Grüneisen parameters of the groups of modes differ by up to 0.05, and their mean frequencies by up to 1%.", "Modes with a negative Grüneisen parameter cancel 8% of what the rest adds to the mean coefficient. In the coarser set that share is 10%.", "In DFT the crystal has no imaginary mode at the wavevectors that were calculated for these numbers, near the volume that zero-point motion gives it. It is stable throughout the zone in the learned potentials PET-OMAD, PET-MAD and PET-OMat, on structures that the potentials relaxed and DFT didn't.", "A separate calculation of its harmonic spectrum, by frozen waves, found no imaginary mode at its own wavevectors."]}, "run_times": {"this_property": ["The learned potential PET-OMAD, relaxation, and quasi-harmonic phonons in supercells (8-atom unit cell): 1.7 min on 4 vCPUs (Intel Xeon).", "The learned potential PET-MAD, relaxation, and quasi-harmonic phonons in supercells (8-atom unit cell): 2.6 min on 4 vCPUs (Intel Xeon).", "The learned potential PET-OMat, relaxation, and quasi-harmonic phonons in supercells (8-atom unit cell): 1.7 min on 4 vCPUs (Intel Xeon).", "r²SCAN single point, 40 runs: from 7 s (8 atoms, 147 k-points) to 1.9 min (32 atoms, 32 k-points) on 4 vCPUs, summing to 31 min.", "r²SCAN single point, 87 runs: from 7 s (16 atoms, 64 k-points) to 61 s (32 atoms, 32 k-points) on 16 vCPUs, summing to 23 min.", "r²SCAN single point, 5 runs (32 atoms, 48 k-points): 3 to 4 s each on one H100 GPU, summing to 17 s.", "Together these used 8.5 vCPU-hours and 17 s of an H100."]}}